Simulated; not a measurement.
{"formula": "Mg2Si", "space_group": "Fm-3m", "property": "shifts of the vibrations at Γ with pressure", "method": {"name": "harmonic modes at Γ, from force constants by perturbation theory in r²SCAN, in cells with 2% less and more volume, with the shape and atoms relaxed", "program": "The DFT code, with our own scripts for the modes and their slopes", "known_error": "In our tests on 14 insulators without moments, half of 62 measured slopes, all under 10 cm⁻¹ per GPa, were met within 0.4, and nine in ten within 1.1."}, "notes": ["A Grüneisen parameter is −d ln ν/d ln V, and a slope is that times the frequency over the bulk modulus, both at zero pressure and 0 K.", "Polar modes are taken at their transverse frequencies.", "In our tests, two codes' Grüneisen parameters differed by up to 0.15 for lines above 170 cm⁻¹, and mostly by up to 0.4 for those from 90 to 150, and none under 90 was compared."], "caution": "The crystal's structure or ground state is in some doubt; see the notes after the results.", "structure": {"cell": {"a": 6.338}, "sites": [["Mg", "8c", 0.25, 0.25, 0.25], ["Si", "4a", 0, 0, 0]], "relaxed_in": "r²SCAN", "starting_structure": "a measured one from the Crystallography Open Database"}, "values": {"highest_mode_slope_cm-1_per_GPa": 9.0, "highest_mode_gruneisen_parameter": 1.84, "least_gruneisen_parameter_of_modes_from_50_cm-1": 1.31, "modes": [{"frequency_cm-1": 265, "symmetry": "T2g", "allowed_in": "Raman", "gruneisen_parameter": 1.31, "slope_cm-1_per_GPa": 6.0, "kinetic_energy_and_motion": "Mg 100%"}, {"frequency_cm-1": 284, "symmetry": "T1u", "allowed_in": "infrared", "gruneisen_parameter": 1.84, "slope_cm-1_per_GPa": 9.0, "kinetic_energy_and_motion": "Si 63%, Mg 37%; stretches Mg–Si"}], "bulk_modulus_GPa": 58}, "measured": ["The measured highest zone-centre phonon that isn't an LO mode is 267 cm⁻¹, at 300 K (quoted from Madelung, Semiconductors: Data Handbook, 2004).", "A measured frequency includes anharmonicity, which a harmonic one leaves out, and a mode that the measurement doesn't see can lie higher.", "Measured: bulk modulus 55 GPa.", "Measured: bulk modulus 57 GPa."], "ground_state": {"method": "r²SCAN", "program": "dft", "energy_above_hull_meV_per_atom": 0, "magnetic_order": "none"}, "notes_on_the_results": {"notes": ["A separate calculation of its harmonic spectrum, by frozen waves, found no imaginary mode at its own wavevectors.", "The remaining notes are on the crystal's structure and ground state.", "In r²SCAN, a gap as narrow as this crystal's is often half the real one, or less."]}, "run_times": {"this_property": ["r²SCAN relaxation in a fixed cell, 3 runs (3 atoms, 9×9×9 k-mesh, 1 step): 2 to 12 s each on 4 vCPUs, summing to 16 s.", "r²SCAN DFPT Γ-point phonons with their ground state, 3 runs (3 atoms, 6×6×6 k-mesh): 11 to 12 s each on 4 vCPUs (Intel Xeon), summing to 34 s.", "Together these used 3.3 vCPU-minutes."]}}